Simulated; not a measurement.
{"formula": "Cu8TeS5", "space_group": "F-43m", "property": "optical response and colour of a metal", "method": {"name": "r²SCAN", "program": "dft", "known_error": "In our tests on 21 metals, its reflectance near 633 nm missed the measured one by 4 percentage points in the median, but by 19 to 28 in copper, TiN and AuAl₂, and in an earlier test by 38 in VN."}, "notes": ["The spectrum is that of independent particles, without local fields or spin–orbit coupling. The free electrons' damping isn't calculated, but taken as 0.1 eV. The transitions between bands are smeared by 0.1 eV, and their lifetimes, which would smooth peaks and dips, are left out.", "A reflectance is a flat surface's at normal incidence, and the colour is that of its mirror reflection in daylight. They and ε are means over polarisations. The film is free-standing and has that mean ε, and the sunlight is AM1.5G. The sphere is far smaller than the wavelength, and a value for a range is a mean over photon energy. The dip is the lowest clear local minimum from 390 to 750 nm, and its place is only rough.", "r²SCAN puts the filled d bands of Cu too high, so any transitions from them begin too low, in a true metal by some tenths of an eV.", "The lowest plasmon is taken as the first energy at which ε₁ rises through zero with an ε₂ under 2, or under 5 if that zero is sharp. The strongest peak of energy loss can lie far higher."], "structure": {"cell": {"a": 9.874}, "sites": [["Cu", "16e", 0.3813, 0.3813, 0.3813], ["Cu", "16e", 0.8522, 0.8522, 0.8522], ["Te", "4a", 0, 0, 0], ["S", "4c", 0.25, 0.25, 0.25], ["S", "16e", 0.6203, 0.6203, 0.6203]], "relaxed_in": "r²SCAN", "starting_structure": "a calculated one from the Alexandria database"}, "values": {"unscreened_plasma_energy_of_free_electrons_eV": 1.92, "lowest_plasmon_eV": 1.81, "interband_onset_eV": null, "width_of_clear_window_above_plasmon_eV": 0.0, "reflectance_percent": {"450 nm": 23, "550 nm": 15, "633 nm": 7, "650 nm": 7}, "permittivity_at_633_nm": {"ε1": 1.8, "ε2": 1.4}, "dip_in_reflectance": {"wavelength_nm": 640, "reflectance_percent": 7}, "interband_ε2": {"0.5 eV": 52, "0.75 eV": 56, "1 eV": 19, "1.25 eV": 6.3, "1.5 eV": 2.8, "2 eV": 1.4, "3 eV": 3.1, "5 eV": 9.6}, "colour_CIELAB": {"L*": 45, "a*": -11, "b*": -15, "C*": 19}, "sunlight_absorbed_by_an_opaque_piece_percent": 55, "daylight_through_a_10_nm_film_percent": 78, "absorption_of_a_small_sphere_in_water_um2_per_um3": {"400 to 700 nm": 12, "700 to 1350 nm": 24}, "mean_interband_ε2_from_800_to_2500_nm": 26}, "ground_state": {"method": "r²SCAN", "program": "dft", "energy_above_hull_meV_per_atom": 73, "magnetic_order": "none"}, "notes_on_the_results": {"notes": ["The mean ε₁ first rises through zero at 0.16 eV, but with an ε₂ of 152 that is too damped to count as a plasmon. The lowest zero that is sharp, or has little loss, is the plasmon at 1.81 eV.", "Up to 8 eV, the mean ε₂ of the transitions between bands has local peaks of 4.9 at 2.7 eV and 10 at 4.9 eV. It is already over 1 at 0.3 eV, the lowest energy that is looked at, so no onset is given. It is over 1 at the plasmon, so no clear window, in which it would stay under 1, opens there.", "Between 0.5 and 5 eV, a small sphere of it in water absorbs with its most prominent peak at 1.61 eV, where its cross-section for each volume is 72 μm² per μm³ and ε is −3.1 + 2.3i. The sphere's plasmon needs ε₁ near −3.5 and a small ε₂."]}, "run_times": {"this_property": ["r²SCAN single point with independent-particle optics (14 atoms, 7×7×7 k-mesh, 172 bands, k·p interpolation between the k-points): 3.4 min on 4 vCPUs (Intel Xeon)."]}}